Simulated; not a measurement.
{"formula": "Mn3PdPt12", "space_group": "P4/mmm", "property": "Bader charges", "method": {"name": "r²SCAN, with Bader's analysis of the density", "program": "our DFT code", "known_error": "In our tests on over 100 crystals, our DFT code's and VASP's mean charges of an element differed by 0.01 e in the median, and by about 0.3 e at most, in perchlorates, where our DFT code's match a calculation with all the electrons."}, "notes": ["Sites are numbered by element in the order of the structure's list, and are given only where an element's atoms differ by 0.05 e or more.", "A Bader charge is not an oxidation state: in a salt it's usually smaller, and in an alloy it also counts how the atoms share the space.", "Our own script averages the atoms' charges, and gives any maximum of the density on a bond between two like atoms of a non-metal or metalloid to those atoms.", "Electrons between the atoms, as in an electride, count as an atom's unless the density has a maximum there.", "The values leave out spin–orbit coupling.", "The remaining notes are on the crystal's structure and ground state.", "r²SCAN can give a metal moments that are too large, or that the real one lacks, and can choose the wrong order."], "values": {"mean_charges_e": {"Mn": 1.13, "Pd": 0.16, "Pt": -0.3}, "charges_of_unlike_sites_e": {"Pt1": -0.38, "Pt2": -0.11, "Pt3": -0.34, "Pt4": -0.37, "Pt5": -0.23}, "mean_basin_volumes_Å3": {"Mn": 9.5, "Pd": 13.6, "Pt": 16.5}}, "structure": {"cell": {"a": 3.91, "c": 15.707}, "sites": [["Mn", "1a", 0, 0, 0], ["Mn", "2g", 0, 0, 0.2491], ["Pd", "1b", 0, 0, 0.5], ["Pt", "1c", 0.5, 0.5, 0], ["Pt", "1d", 0.5, 0.5, 0.5], ["Pt", "2h", 0.5, 0.5, 0.2488], ["Pt", "4i", 0, 0.5, 0.1245], ["Pt", "4i", 0, 0.5, 0.3723]], "relaxed_in": "r²SCAN", "starting_structure": "a calculated one from the Alexandria database"}, "ground_state": {"method": "r²SCAN", "program": "our DFT code", "energy_above_hull_meV_per_atom": 0, "magnetic_order": "antiferromagnetic"}, "run_times": {"this_property": ["Our DFT code, r²SCAN single point with Bader charges (32 atoms, 576 k-points, spin-polarised): 7.1 min on 16 vCPUs (Intel Xeon)."]}}